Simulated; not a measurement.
{"property": "how strain changes a hop's barrier", "host": "zircon-type ZrSiO4", "formula": "ZrSiO4", "defect": "N on a site of O paired with a vacancy of O", "symbol": "N_O–v_O", "method": "Plane-wave PAW DFT, in a supercell of 180 sites with one k-point away from Γ, Gaussian smearing of 0.01 eV and no symmetry, at 0 K and without vibrations, dispersion or spin–orbit coupling. The starts are the lowest form and the highest saddle of the lowest path for long-range travel that a search with elastic bands had found in r²SCAN, without strain and with an older build. That path keeps the vacancy within 4.2 Å of the guest. r²SCAN relaxed the atoms to 0.005 eV/Å without strain, and to 0.01 at each strain of the series. The saddle, to twice those forces, came from a minimum-mode search that tested its curvature and order once but not its ends, and was mostly followed by relaxations across that mode and our own Newton steps along it. HSE06 and PBEsol each moved the atoms again, without strain. Each method has its own lattice and elastic constants, and its cutoff's middle is 570 eV in r²SCAN, 510 eV in HSE06 and 510 eV in PBEsol. Each relaxed cell was searched for lower electronic states. A strained one starts from the unstrained structure and magnetic order, so another form may come lower under strain. Dipoles come from the stress less the perfect supercell's, averaged over the defect's own symmetry. Charged formation energies have Kumagai and Oba's correction, with r²SCAN's static permittivity and its slope in the strain. Their dipoles take the band edge's own slope, in place of the program's estimated offset. A barrier is a plain difference of energies.", "known_error": "This kind missed its check against measurements. The main methods missed five measured migration volumes, all small, by 93% of their mean size on average. Only one was in a host with a gap, germanium, where r²SCAN has the right sign but over twice the size. No saddle's anisotropy was checked. A migration volume can depend on the supercell's size, mostly in oxides and Ge. In r²SCAN a larger supercell changed 13 of 77 migration volumes by over 10% and 0.5 Å³, with a median of 19% among those. Ten of them were among the 32 in oxides, and two among the five in Ge.", "definitions": "Strain and stress are positive in tension. The conventional cell's a lies along x and its b in the plane of x and y, and tensors are listed as xx, yy, zz, yz, xz and xy. The elastic dipole is minus the formation energy's slope in the strain, with the atoms' chemical potentials fixed. The relaxation volume is that energy's slope in the pressure, where 1 Å³ is 6.24 meV/GPa. It's the crystal's change of volume at a fixed number of sites. An atom's listed neighbours are only its nearest, and may leave out bonds that are over about a tenth longer. So these volumes and the series leave out the new site that a vacancy's atom may take elsewhere, which its formation volume and enthalpy would include. A charged defect's values depend on where its electrons go, and have the Fermi level tied to the valence band's top unless they name the conduction band. Where a strain splits either edge, dipoles and slopes take its mean. The barrier is the saddle's energy over the lowest form's, which needn't lie beside it, and leaves out the defect's formation. The migration dipole is the saddle's less the mean over the lowest form's orientations, and a positive migration volume means that pressure raises the barrier. Under biaxial strain the crystal is a film on the named plane with a free face, and under uniaxial stress a bar along the named direction with free sides, both by linear elasticity. Slopes are for the printed orientation under each equivalent plane or direction. The series takes at each sign the one that lowers the energy most, as if the defect could turn, and does so for the form and the saddle separately, so it gives the easiest copy of this hop, which needn't be enough for long-range travel. The barrier's slopes hold only while a strain splits the lowest form's orientations by less than kT.", "notes": ["Another saddle on the path lay within 0.15 eV of this one, and could become the highest under strain.", "Another form lay within 0.15 eV of the lowest, and could fall below it under strain.", "Another path's top lay within 0.15 eV of this saddle, and could come lower under strain.", "This charge needn't be the stable one at a given Fermi level.", "In r²SCAN the search for lower electronic states lowered the saddle by 0.30 eV, and the values are for that lower state."], "host_crystal": {"space_group": "I4_1/amd", "a_b_c_Å": {"r²SCAN": [6.623, 6.623, 5.988], "HSE06": [6.616, 6.616, 5.966], "PBEsol": [6.616, 6.616, 5.976]}, "volume_per_atom_Å3": {"r²SCAN": 10.94, "HSE06": 10.88, "PBEsol": 10.9}, "bulk_modulus_GPa": {"r²SCAN": 223, "HSE06": 223, "PBEsol": 217}, "elastic_constants_in_r²SCAN_GPa": {"C11": 417, "C12": 66, "C13": 154, "C33": 480, "C44": 110, "C66": 49}, "band_gap_eV": {"r²SCAN": 5.24, "HSE06": 6.49, "PBEsol": 4.7}, "gap_under_pressure_meV_per_GPa": {"r²SCAN": 27.6, "HSE06": 27.5, "PBEsol": 25.8}}, "lowest_form": {"charge": -1, "net_spin_μB": 0, "structure_in_r²SCAN": {"point_group_within_0.1_Å": "m", "in_words": "One N has 1 Si at 1.68 Å and 2 Zr at 2.04 to 2.12 Å, and lies 0.16 Å from a site of O, which in the perfect crystal has 3 neighbours at a mean 2.01 Å. A site of O, which in the perfect crystal has 3 neighbours at a mean 2.01 Å, is empty, with 1 Si at 1.41 Å, 1 Zr at 2.08 Å and 1 Zr at 2.25 Å from its middle.", "nearest_atoms_Å": ["N 0.00 0.41 1.10", "Si 0.00 -1.43 -2.07", "Si 0.00 1.61 2.27", "Zr 0.00 -1.61 0.82", "Zr 0.00 1.62 -0.64"]}, "Bader_charges_and_volumes_in_r²SCAN": "N -1.95 e and 15.5 Å³; the perfect host's O -1.52 e and 13.3 Å³; the perfect host's Si +3.32 e and 2.8 Å³; the perfect host's Zr +2.77 e and 9.6 Å³", "elastic_dipole_eV": {"r²SCAN": [1.0, -1.0, -1.7, -1.7, 0.0, 0.0], "HSE06": [0.9, -0.9, -2.0, -1.5, 0.0, 0.0], "PBEsol": [0.4, -1.1, -2.5, -1.5, 0.0, 0.0]}, "relaxation_volume_Å3": {"r²SCAN": -0.3, "HSE06": -0.3, "PBEsol": -0.6}, "relaxation_volume_with_the_Fermi_level_at_the_conduction_band_Å3": {"r²SCAN": -4.7, "HSE06": -4.7, "PBEsol": -4.7}}, "saddle": {"charge": -1, "net_spin_μB": 0, "structure_in_r²SCAN": {"point_group_within_0.1_Å": "m", "in_words": "One N has 1 Si at 1.66 Å and 2 Zr at 2.09 to 2.12 Å, and lies on a site of O, which in the perfect crystal has 3 neighbours at a mean 2.01 Å. One O lies between the sites, with 2 Zr at 1.92 to 1.98 Å. A site of O, which in the perfect crystal has 3 neighbours at a mean 2.01 Å, is empty, with 1 Si at 1.57 Å and 2 Zr at 2.27 to 2.40 Å from its middle. A site of O, which in the perfect crystal has 3 neighbours at a mean 2.01 Å, is empty, with 1 Si at 1.62 Å, 1 Zr at 2.20 Å and 1 Zr at 2.38 Å from its middle. The largest moments, in μB, are -0.46 on Si and 0.44 on Si.", "nearest_atoms_Å": ["N 0.00 -2.08 0.79", "O 0.00 0.67 -0.18", "Si 0.00 2.27 -2.58", "Si 0.00 -0.92 1.98", "Zr 0.00 2.45 0.54", "Zr 0.00 -1.09 -1.08", "Zr 0.00 -4.14 0.44"]}, "Bader_charges_and_volumes_in_r²SCAN": "N -1.95 e and 15.6 Å³; O -1.26 e and 13.6 Å³", "elastic_dipole_eV": {"r²SCAN": [10.1, 13.1, 18.5, 0.7, 0.0, 0.0], "HSE06": [10.1, 13.4, 18.4, 0.2, 0.0, 0.0], "PBEsol": [8.1, 9.6, 14.3, 2.9, 0.0, 0.0]}, "relaxation_volume_Å3": {"r²SCAN": 9.4, "HSE06": 9.4, "PBEsol": 7.4}, "relaxation_volume_with_the_Fermi_level_at_the_conduction_band_Å3": {"r²SCAN": 5.0, "HSE06": 5.0, "PBEsol": 3.3}}, "hop": {"largest_moves_between_its_ends": "O by (0.0, -0.8, 2.2) Å", "barrier_eV": {"r²SCAN": 3.73, "HSE06": 3.88, "PBEsol": 3.61}, "migration_dipole_eV": {"r²SCAN": [10.1, 13.1, 20.2, 0.7, 0.0, 0.0], "HSE06": [10.1, 13.4, 20.5, 0.2, 0.0, 0.0], "PBEsol": [8.5, 9.9, 16.8, 2.9, 0.0, 0.0]}, "migration_volume_Å3": {"r²SCAN": 9.6, "HSE06": 9.7, "PBEsol": 8.0}, "slopes_of_the_barrier": {"meV_per_%_of_biaxial_strain": {"(0 0 1)": {"r²SCAN": -103, "HSE06": -105, "PBEsol": -76}}, "meV_per_%_of_strain_under_uniaxial_stress": {"[1 0 0]": {"r²SCAN": -34, "HSE06": -33, "PBEsol": -28}, "[0 1 0]": {"r²SCAN": -65, "HSE06": -67, "PBEsol": -44}}}, "classical_rates_with_an_assumed_prefactor_of_1e13_per_s": {"at_400_°C": {"log10_of_hops_per_s": {"r²SCAN": -15.0, "HSE06": -16.0, "PBEsol": -14.1}, "factor_at_1_GPa_of_pressure": {"r²SCAN": 0.35, "HSE06": 0.35, "PBEsol": 0.42}, "range_of_the_methods_in_decades": 2.0}}}, "agreement_of_the_methods": "Each of the defect's volumes and slopes has 3 methods. Of the 7 that aren't close to zero, they agree on every sign, and their range is a median 21% of the largest size.", "series_in_r²SCAN": {"hydrostatic_pressure": {"volume_change_%": [-1.5, 0.0, 1.5], "pressure_GPa": [3.48, 0.0, -3.21], "lowest_form": {"mean_distance_from_N_to_its_1_nearest_Si_Å": [1.669, 1.676, 1.683], "mean_distance_from_an_empty_site_of_O_to_its_neighbours_Å": [1.896, 1.914, 1.932]}, "saddle": {"mean_distance_from_N_to_its_1_nearest_Si_Å": [1.658, 1.664, 1.67], "mean_distance_from_an_empty_site_of_O_to_its_neighbours_less_any_that_has_left_its_site_Å": [2.058, 2.075, 2.091]}, "barrier_eV": [3.934, 3.735, 3.532]}, "biaxial_strain_on_(0 0 1)": {"strain_%": [-2.0, -1.0, 0.0, 1.0, 2.0], "stress_GPa": [-8.51, -4.05, 0.0, 3.64, 6.89], "volume_change_per_unit_strain": 1.36, "lowest_form": {"mean_distance_from_N_to_its_1_nearest_Si_Å": [1.665, 1.671, 1.676, 1.681, 1.685], "mean_distance_from_an_empty_site_of_O_to_its_neighbours_Å": [1.886, 1.9, 1.914, 1.928, 1.942]}, "saddle": {"mean_distance_from_N_to_its_1_nearest_Si_Å": [1.653, 1.659, 1.664, 1.668, 1.668], "mean_distance_from_an_empty_site_of_O_to_its_neighbours_less_any_that_has_left_its_site_Å": [2.048, 2.062, 2.075, 2.088, 2.102]}, "barrier_eV": [3.931, 3.836, 3.735, 3.631, 3.525]}, "uniaxial_stress_along_[1 0 0]_unless_another_is_named": {"strain_%": [-1.0, 0.0, 1.0], "stress_GPa": [-3.81, 0.0, 3.53], "volume_change_per_unit_strain": 0.65, "lowest_form": {"direction": ["[0 1 0]", null, "[1 0 0]"], "mean_distance_from_N_to_its_1_nearest_Si_Å": [1.673, 1.676, 1.678], "mean_distance_from_an_empty_site_of_O_to_its_neighbours_Å": [1.899, 1.914, 1.912]}, "saddle": {"direction": ["[1 0 0]", null, "[0 1 0]"], "mean_distance_from_N_to_its_1_nearest_Si_Å": [1.662, 1.664, 1.666], "mean_distance_from_an_empty_site_of_O_to_its_neighbours_less_any_that_has_left_its_site_Å": [2.077, 2.075, 2.09]}, "barrier_eV": [3.783, 3.735, 3.672]}}, "run_times": ["r²SCAN relaxation and search for lower states of the perfect supercell, in the DFT code (180 atoms): 416 s on 8 vCPUs (AMD EPYC).", "r²SCAN relaxation and search for lower states, in the DFT code (179 atoms): 379 s on 8 vCPUs (AMD EPYC 9755).", "r²SCAN relaxations and searches for lower states under strain of the perfect supercell, in the DFT code, 4 runs (180 atoms): 612 to 976 s each on 8 vCPUs (AMD EPYC).", "r²SCAN relaxations and searches for lower states under strain, in the DFT code (179 atoms): 2,193 s on 8 vCPUs (AMD EPYC 9755).", "r²SCAN saddle search and search for lower states, in the DFT code (179 atoms): 5,716 s on 8 vCPUs (AMD EPYC 9755).", "r²SCAN saddle searches and searches for lower states under strain, in the DFT code (179 atoms): 6,455 s on 8 vCPUs (AMD EPYC 9755).", "HSE06 relaxation and search for lower states of the perfect supercell, in the DFT code (180 atoms): 40 s on one H100.", "HSE06 relaxation and search for lower states, in the DFT code (179 atoms): 36 s on one H100.", "HSE06 saddle search and search for lower states, in the DFT code (179 atoms): 60 s on one H100.", "PBEsol relaxation and search for lower states of the perfect supercell, in the DFT code (180 atoms): 130 s on 8 vCPUs (AMD EPYC).", "PBEsol relaxation and search for lower states, in the DFT code (179 atoms): 143 s on 8 vCPUs (AMD EPYC 9755).", "PBEsol saddle search and search for lower states, in the DFT code (179 atoms): 1,906 s on 8 vCPUs (AMD EPYC 9755)."]}